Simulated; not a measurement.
{"formula": "LaTe", "space_group": "Fm-3m", "property": "the elastic constants, and the bulk, shear and Young's moduli", "method": {"name": "small strains, starting from the crystal as relaxed in r²SCAN", "program": "our DFT code", "run_in": "r²SCAN", "as_run": ["Our DFT code strained the relaxed crystal, in r²SCAN."], "in_general": "The cell is strained slightly along each independent direction, its atoms are relaxed, and the elastic constants are read from the stresses, in the ground state's own method and magnetic order. The moduli are Hill's means for a dense polycrystal at 0 K. They say how a perfect crystal gives at first, and nothing of when it yields or breaks. Our DFT code, VASP or ABINIT gives the forces and stresses, and our own scripts fit the constants to them. Outside our DFT code they also relax the atoms, and they correct VASP's stress for its cutoff."}, "notes": ["Our DFT code strained the relaxed crystal, in r²SCAN."], "caution": "Some of these results are doubtful; see the notes after them.", "structure": {"cell": {"a": 6.494}, "sites": [["La", "4a", 0, 0, 0], ["Te", "4b", 0.5, 0.5, 0.5]], "relaxed_in": "r²SCAN", "starting_structure": "a measured one from the Crystallography Open Database"}, "values": {"bulk_modulus_in_GPa": 58, "shear_modulus_in_GPa": 23, "Young's_modulus_in_GPa": 62}, "notes_on_the_results": {"notes": ["Elastic constants in GPa (atoms relaxed under strains of about 2%): C₁₁ = 145, C₁₂ = 14.6, C₄₄ = 9.6.", "A polycrystal, by Hill's mean: bulk modulus 58.2 GPa, shear modulus 23.2 GPa, Young's modulus 61.5 GPa, Poisson's ratio 0.32. The crystal is so anisotropic that the mean is only a rough guide, since Reuss's and Voigt's bounds put the shear modulus between 14.6 and 31.9 GPa."]}, "run_times": {"this_calculation": ["Our DFT code, r²SCAN relaxation in a fixed cell for the elastic constants, 2 runs (2 atoms, 18×18×18 k-mesh, 1 step): 12 to 15 s each on 16 vCPUs (Intel Xeon)."]}}